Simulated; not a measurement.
{"series": "on several surfaces: first Hf(NMe₂)₄ binds at X–H and loses NMe₂ as HNMe₂; then the grafted group loses NMe₂ as HNMe₂ to another X–H; and in this step the grafted group loses NMe₂ as HNMe₂ to another X–H", "what_changes": "the surface", "about": "These values are gathered from the members' own records, and the series may have further members that aren't given here. A pair of members is compared in the methods that have both. The methods disagree on it if two put it in opposite orders, each by more than any stated margin, and it's otherwise too close to tell if one is within that margin. Signs are counted likewise. A percentage is null where the mean size is within the margin. Agreement between methods doesn't show that they're right.", "quantities": [{"quantity": "the barrier from the lowest earlier minimum on the surface to the saddle, in eV", "methods_and_checks": ["Plane-wave PAW DFT on slabs in the DFT code, with no zero-point terms. A learned potential proposed the structures, r²SCAN+rVV10 converged them, and any other method is a single point on those. This sort of step missed our check against measurements. Against 4 measured apparent activation energies, of silanes with silica's OH and of water with Al–CH₃, with zero-point terms added, r²SCAN+rVV10 was off by 0.27 eV on average (31% of their mean size), and too low in 2. On the same structures the error was 0.26 eV (30%) in HSE06-D3(BJ), 0.28 eV (33%) in rev-vdW-DF2, 0.48 eV (56%) in RPBE. Of 5 differences over 0.3 eV between those cases, r²SCAN+rVV10 had the right sign in 3, and was off by 0.45 eV (55%) on average. One reference was measured in supercritical CO₂, and one is our slope through two measured rates. No barrier of a metal precursor, or on a nitride, was checked. As a rough test of energies, one molecule's ligand exchanges in r²SCAN+rVV10 released this share of a whole cycle's measured heat, which includes the film's condensation: 72% for Al₂O₃. RPBE has no dispersion term, so can put a state that dispersion binds, as it does a large adsorbed molecule, far too high. The methods' agreement is therefore also counted without it."], "members": [{"member": "hydroxylated monoclinic HfO₂(-111), with 2.3 terminal OH and 2.3 bridging OH per nm²", "note": "Its own record lists a doubt. Its largest rise ends at a product far above its lowest.", "r²SCAN+rVV10": 0.74, "HSE06-D3(BJ)": 0.74, "rev-vdW-DF2": 0.7, "RPBE": 0.82, "ωB97M-V": 0.9}, {"member": "hydroxylated monoclinic HfO₂(001), with 7.6 bridging OH per nm²", "note": "Its own record lists a doubt. Its step draws two distant sites together, and its energies may be far lower at a closer pair.", "r²SCAN+rVV10": 0.8, "HSE06-D3(BJ)": 0.76, "rev-vdW-DF2": 0.6, "RPBE": 0.15, "ωB97M-V": 0.91}], "agreement": {"margin": 0.03, "all methods but RPBE": {"on_each_member's_sign": {"agree": 2, "disagree": 0}, "on_each_pair's_order": {"agree": 0, "disagree": 1}}, "all methods": {"on_each_member's_sign": {"agree": 2, "disagree": 0}, "on_each_pair's_order": {"agree": 0, "disagree": 1}}, "HSE06-D3(BJ) against r²SCAN+rVV10": {"on_each_member's_sign": {"agree": 2, "disagree": 0}, "on_each_pair's_order": {"agree": 0, "disagree": 0, "too_close_to_tell": 1}, "mean_difference": -0.02, "mean_absolute_difference_as_percent_of_the_mean_size": 2.6, "mean_absolute_difference_in_changes_between_members_as_percent_of_their_mean_size": 66.7}, "rev-vdW-DF2 against r²SCAN+rVV10": {"on_each_member's_sign": {"agree": 2, "disagree": 0}, "on_each_pair's_order": {"agree": 0, "disagree": 1}, "mean_difference": -0.12, "mean_absolute_difference_as_percent_of_the_mean_size": 15.6, "mean_absolute_difference_in_changes_between_members_as_percent_of_their_mean_size": 266.7}, "ωB97M-V against r²SCAN+rVV10": {"on_each_member's_sign": {"agree": 2, "disagree": 0}, "on_each_pair's_order": {"agree": 0, "disagree": 0, "too_close_to_tell": 1}, "mean_difference": 0.135, "mean_absolute_difference_as_percent_of_the_mean_size": 17.5, "mean_absolute_difference_in_changes_between_members_as_percent_of_their_mean_size": 83.3}, "RPBE against r²SCAN+rVV10": {"on_each_member's_sign": {"agree": 2, "disagree": 0}, "on_each_pair's_order": {"agree": 0, "disagree": 1}, "mean_difference": -0.285, "mean_absolute_difference_as_percent_of_the_mean_size": 47.4, "mean_absolute_difference_in_changes_between_members_as_percent_of_their_mean_size": 1216.7}}}, {"quantity": "the largest rise on the whole way from the reactants to the products, any desorption included, in eV", "methods_and_checks": ["Plane-wave PAW DFT on slabs in the DFT code, with no zero-point terms. A learned potential proposed the structures, r²SCAN+rVV10 converged them, and any other method is a single point on those. This sort of step missed our check against measurements. Against 4 measured apparent activation energies, of silanes with silica's OH and of water with Al–CH₃, with zero-point terms added, r²SCAN+rVV10 was off by 0.27 eV on average (31% of their mean size), and too low in 2. On the same structures the error was 0.26 eV (30%) in HSE06-D3(BJ), 0.28 eV (33%) in rev-vdW-DF2, 0.48 eV (56%) in RPBE. Of 5 differences over 0.3 eV between those cases, r²SCAN+rVV10 had the right sign in 3, and was off by 0.45 eV (55%) on average. One reference was measured in supercritical CO₂, and one is our slope through two measured rates. No barrier of a metal precursor, or on a nitride, was checked. As a rough test of energies, one molecule's ligand exchanges in r²SCAN+rVV10 released this share of a whole cycle's measured heat, which includes the film's condensation: 72% for Al₂O₃. RPBE has no dispersion term, so can put a state that dispersion binds, as it does a large adsorbed molecule, far too high. The methods' agreement is therefore also counted without it."], "members": [{"member": "hydroxylated monoclinic HfO₂(-111), with 2.3 terminal OH and 2.3 bridging OH per nm²", "note": "Its own record lists a doubt. Its largest rise ends at a product far above its lowest.", "r²SCAN+rVV10": 1.98, "HSE06-D3(BJ)": 1.99, "rev-vdW-DF2": 1.82, "RPBE": 1.29, "ωB97M-V": 2.09}, {"member": "hydroxylated monoclinic HfO₂(001), with 7.6 bridging OH per nm²", "note": "Its own record lists a doubt. Its step draws two distant sites together, and its energies may be far lower at a closer pair.", "r²SCAN+rVV10": 1.21, "HSE06-D3(BJ)": 1.19, "rev-vdW-DF2": 1.07, "RPBE": 0.21, "ωB97M-V": 1.23}], "agreement": {"margin": 0.03, "all methods but RPBE": {"on_each_member's_sign": {"agree": 2, "disagree": 0}, "on_each_pair's_order": {"agree": 1, "disagree": 0}}, "all methods": {"on_each_member's_sign": {"agree": 2, "disagree": 0}, "on_each_pair's_order": {"agree": 1, "disagree": 0}}, "HSE06-D3(BJ) against r²SCAN+rVV10": {"on_each_member's_sign": {"agree": 2, "disagree": 0}, "on_each_pair's_order": {"agree": 1, "disagree": 0}, "mean_difference": -0.005, "mean_absolute_difference_as_percent_of_the_mean_size": 0.9, "mean_absolute_difference_in_changes_between_members_as_percent_of_their_mean_size": 3.9}, "rev-vdW-DF2 against r²SCAN+rVV10": {"on_each_member's_sign": {"agree": 2, "disagree": 0}, "on_each_pair's_order": {"agree": 1, "disagree": 0}, "mean_difference": -0.15, "mean_absolute_difference_as_percent_of_the_mean_size": 9.4, "mean_absolute_difference_in_changes_between_members_as_percent_of_their_mean_size": 2.6}, "ωB97M-V against r²SCAN+rVV10": {"on_each_member's_sign": {"agree": 2, "disagree": 0}, "on_each_pair's_order": {"agree": 1, "disagree": 0}, "mean_difference": 0.065, "mean_absolute_difference_as_percent_of_the_mean_size": 4.1, "mean_absolute_difference_in_changes_between_members_as_percent_of_their_mean_size": 11.7}, "RPBE against r²SCAN+rVV10": {"on_each_member's_sign": {"agree": 2, "disagree": 0}, "on_each_pair's_order": {"agree": 1, "disagree": 0}, "mean_difference": -0.845, "mean_absolute_difference_as_percent_of_the_mean_size": 53.0, "mean_absolute_difference_in_changes_between_members_as_percent_of_their_mean_size": 40.3}}}, {"quantity": "the reaction energy, in eV", "methods_and_checks": ["Plane-wave PAW DFT on slabs in the DFT code, with no zero-point terms. A learned potential proposed the structures, r²SCAN+rVV10 converged them, and any other method is a single point on those. This sort of step missed our check against measurements. Against 4 measured apparent activation energies, of silanes with silica's OH and of water with Al–CH₃, with zero-point terms added, r²SCAN+rVV10 was off by 0.27 eV on average (31% of their mean size), and too low in 2. On the same structures the error was 0.26 eV (30%) in HSE06-D3(BJ), 0.28 eV (33%) in rev-vdW-DF2, 0.48 eV (56%) in RPBE. Of 5 differences over 0.3 eV between those cases, r²SCAN+rVV10 had the right sign in 3, and was off by 0.45 eV (55%) on average. One reference was measured in supercritical CO₂, and one is our slope through two measured rates. No barrier of a metal precursor, or on a nitride, was checked. As a rough test of energies, one molecule's ligand exchanges in r²SCAN+rVV10 released this share of a whole cycle's measured heat, which includes the film's condensation: 72% for Al₂O₃. RPBE has no dispersion term, so can put a state that dispersion binds, as it does a large adsorbed molecule, far too high. The methods' agreement is therefore also counted without it."], "members": [{"member": "hydroxylated monoclinic HfO₂(-111), with 2.3 terminal OH and 2.3 bridging OH per nm²", "note": "Its own record lists a doubt. Its largest rise ends at a product far above its lowest.", "r²SCAN+rVV10": 1.1, "HSE06-D3(BJ)": 1.1, "rev-vdW-DF2": 0.88, "RPBE": -0.19, "ωB97M-V": 1.16}, {"member": "hydroxylated monoclinic HfO₂(001), with 7.6 bridging OH per nm²", "note": "Its own record lists a doubt. Its step draws two distant sites together, and its energies may be far lower at a closer pair.", "r²SCAN+rVV10": 0.85, "HSE06-D3(BJ)": 0.8, "rev-vdW-DF2": 0.54, "RPBE": -0.89, "ωB97M-V": 0.92}], "agreement": {"margin": 0.03, "all methods but RPBE": {"on_each_member's_sign": {"agree": 2, "disagree": 0}, "on_each_pair's_order": {"agree": 1, "disagree": 0}}, "all methods": {"on_each_member's_sign": {"agree": 0, "disagree": 2}, "on_each_pair's_order": {"agree": 1, "disagree": 0}}, "HSE06-D3(BJ) against r²SCAN+rVV10": {"on_each_member's_sign": {"agree": 2, "disagree": 0}, "on_each_pair's_order": {"agree": 1, "disagree": 0}, "mean_difference": -0.025, "mean_absolute_difference_as_percent_of_the_mean_size": 2.6, "mean_absolute_difference_in_changes_between_members_as_percent_of_their_mean_size": 20.0}, "rev-vdW-DF2 against r²SCAN+rVV10": {"on_each_member's_sign": {"agree": 2, "disagree": 0}, "on_each_pair's_order": {"agree": 1, "disagree": 0}, "mean_difference": -0.265, "mean_absolute_difference_as_percent_of_the_mean_size": 27.2, "mean_absolute_difference_in_changes_between_members_as_percent_of_their_mean_size": 36.0}, "ωB97M-V against r²SCAN+rVV10": {"on_each_member's_sign": {"agree": 2, "disagree": 0}, "on_each_pair's_order": {"agree": 1, "disagree": 0}, "mean_difference": 0.065, "mean_absolute_difference_as_percent_of_the_mean_size": 6.7, "mean_absolute_difference_in_changes_between_members_as_percent_of_their_mean_size": 4.0}, "RPBE against r²SCAN+rVV10": {"on_each_member's_sign": {"agree": 0, "disagree": 2}, "on_each_pair's_order": {"agree": 1, "disagree": 0}, "mean_difference": -1.52, "mean_absolute_difference_as_percent_of_the_mean_size": 155.4, "mean_absolute_difference_in_changes_between_members_as_percent_of_their_mean_size": 180.0}}}]}